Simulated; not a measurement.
{"formula": "Ca2Ti2O5Se2", "space_group": "C2/m", "property": "Bader charges", "method": {"name": "r²SCAN, with Bader's analysis of the density", "program": "our DFT code", "known_error": "In our tests on over 100 crystals, our DFT code's and VASP's mean charges of an element differed by 0.01 e in the median, and by about 0.3 e at most, in perchlorates, where our DFT code's match a calculation with all the electrons."}, "notes": ["Sites are numbered by element in the order of the structure's list, and are given only where an element's atoms differ by 0.05 e or more.", "A Bader charge is not an oxidation state: in a salt it's usually smaller, and in an alloy it also counts how the atoms share the space.", "Our own script averages the atoms' charges, and gives any maximum of the density on a bond between two like atoms of a non-metal or metalloid to those atoms."], "caution": "The crystal's structure or ground state is in some doubt; see the notes after the results.", "structure": {"cell": {"a": 5.333, "b": 5.327, "c": 12.468, "beta": 92.86}, "sites": [["Ca", "4i", 0.455, 0, 0.6976], ["Ti", "4i", 0.0169, 0, 0.1439], ["O", "2a", 0, 0, 0], ["O", "8j", 0.2283, 0.2518, 0.8133], ["Se", "4i", 0.0652, 0, 0.4119]], "relaxed_in": "r²SCAN", "starting_structure": "a calculated one from the Alexandria database"}, "values": {"mean_charges_e": {"Ca": 1.53, "Ti": 2.32, "O": -1.24, "Se": -0.75}, "charges_of_unlike_sites_e": {"O1": -1.09, "O2": -1.28}, "mean_basin_volumes_Å3": {"Ca": 11.8, "Ti": 7.7, "O": 15.3, "Se": 29.4}}, "ground_state": {"method": "r²SCAN", "program": "our DFT code", "energy_above_hull_meV_per_atom": 102, "magnetic_order": "none"}, "notes_on_the_results": {"notes": ["The remaining notes are on the crystal's structure and ground state.", "In r²SCAN, a gap as narrow as this crystal's is often half the real one, or less."]}, "run_times": {"this_property": ["Our DFT code, r²SCAN single point with Bader charges (11 atoms, 256 k-points): 19 s on 4 vCPUs (AMD EPYC)."]}}